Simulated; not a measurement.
{"material": "amorphous Ti₀.₇Si₀.₃O₁.₄₅N₀.₃₆ on Si", "family": "amorphous insulators on silicon, germanium and other cubic channels", "design": {"channel": "Si", "host": "Ti", "guest": "Si", "share": 0.3, "nitrogen": 0.2}, "what": "one periodic stack of amorphous Ti₀.₇Si₀.₃O₁.₄₅N₀.₃₆ and Si(001), with two interfaces", "formula": "Ti30N18O75Si101", "method": "A stack is periodic, with two abrupt interfaces on Si(001), and has no native oxide, interlayer, hydrogen or fixed charge. The insulator has just enough extra anions to take the electrons of the faces' cut bonds. The insulator was melted and quenched between the faces by the learned potential PET-MAD, with every mass set to 25 u, under restraints that keep the channel whole, its back bonds free of anions, the anions apart and the film unpolarised. Then r²SCAN relaxed it for up to about eight steps at one k-point, with the channel's inner planes held, and lined up the two sides by the potentials at their atoms. The insulator's edges are medians over 6 cells of the glass alone, which PET-MAD quenched and r²SCAN relaxed. They are from PBE0 with 1/ε∞ of exact exchange, in one snapshot of PET-MAD's zero-point and 300 K vibrations. The channel's edges are HSE06's at r²SCAN's lattice, with the valence edge raised as spin–orbit coupling raises r²SCAN's. The code is our DFT code, but for the channel's lattice and spin–orbit shift and the glass's ε∞, which are VASP's.", "check_against_measurements": {"summary": "This method failed its check, against internal photoemission from one group on 12 channels and photoemission from seven groups on silicon. Between channels, a change in the insulator's conduction edge over the channel's valence edge was 0.68 eV off (root mean square), where 0.5 was allowed and predicting no change gives 0.70. A change of insulator was 0.69 eV off for electrons, against 0.64, and 0.87 for holes, against 0.92. Without silica, both were about twice as far off as predicting no change. Against internal photoemission, the conduction edges of insulators other than silica lay 0.5 eV too low on silicon, on average, and 0.5 eV too high on germanium. Barriers for holes were 0.7 eV too high on average, and Al₂O₃'s and HfO₂'s on silicon 0.9 to 2.3 eV too high. Nine of the alloy channels weren't compared, SiGe among them. The channel's gap, which the barrier for electrons subtracts, is unchecked, as are the density, the permittivity and the bonds.", "properties": {}}, "caveats": ["The potential feels no long-range field, and it sets where the ions near the interface end up, and so the interface's dipole. Melting eight pairs again in r²SCAN moved their mean barriers by up to 0.7 eV, and the standard errors leave that out.", "A stack has a gap if r²SCAN gives it over 0.3 eV at its one k-point. The others are averaged in, and the mean is unsound if they are the majority.", "By our own rule, a cell is partly crystallised if its cations' strongest Bragg peak is over half a perfect crystal's. Glassy ones have 0.15 to 0.4 of it, and some lie between.", "The hybrid's gaps of these glasses can miss those of real films by about 2 eV either way. Silica's is 9.9 eV against a measured 8.9 (Afanas'ev and Stesmans, 2000)."], "against_photoemission": "This very pair wasn't compared. In the check's TiO₂ on Si, the barrier for holes is 1.13 eV above one group's measured value. Nitrogen moves the valence edge, and this design may miss by another amount.", "this_stack": {"electron_barrier_ev": 0.654, "hole_barrier_ev": 2.501, "r2scan_gap_at_one_k_point_ev": 0.683}, "mean_of_all_stacks": {"electron_barrier_ev": null, "hole_barrier_ev": null, "percent_with_a_gap": 40.0}, "partly_crystallised": false, "strongest_bragg_peak_of_the_cations": 0.288, "mean_atom_of_the_channel_faces": {"bonds_to_insulator_anions": 2.0, "bonds_to_insulator_cations": 0.125, "bonds_along_the_face": 0.0, "share_with_under_four_bonds": 0.0}, "largest_force_left_ev_angstrom": 0.103, "quench_ps": 14.1, "structure_from_learned_potential": {"lattice_angstrom": [[10.88, 0.0, 0.0], [0.0, 10.88, 0.0], [0.0, 0.0, 30.494]], "sites_fractional": [["Si", 0.9662, 0.9673, 0.4464], ["Si", 0.2654, 0.2666, 0.4487], ["Si", 0.9681, 0.4791, 0.4463], ["Si", 0.2806, 0.7692, 0.448], ["Si", 0.4804, 0.9778, 0.4458], ["Si", 0.7693, 0.2664, 0.4525], ["Si", 0.4656, 0.4782, 0.4465], ["Si", 0.7683, 0.7532, 0.454], ["Si", 0.1193, 0.3718, 0.4044], ["Si", 0.3708, 0.1224, 0.403], ["Si", 0.1244, 0.8704, 0.4052], ["Si", 0.3721, 0.6238, 0.4005], ["Si", 0.6212, 0.3708, 0.4067], ["Si", 0.8672, 0.1203, 0.4039], ["Si", 0.6259, 0.8638, 0.4055], ["Si", 0.8648, 0.6205, 0.4022], ["Si", 0.9969, 0.2452, 0.3586], ["Si", 0.2449, 0.9982, 0.3582], ["Si", 0.999, 0.7458, 0.3589], ["Si", 0.2428, 0.4981, 0.3576], ["Si", 0.4998, 0.2467, 0.3587], ["Si", 0.7435, 0.9962, 0.3585], ["Si", 0.5018, 0.7469, 0.3574], ["Si", 0.742, 0.4955, 0.358], ["Si", 0.125, 0.125, 0.3122], ["Si", 0.375, 0.375, 0.3122], ["Si", 0.125, 0.625, 0.3122], ["Si", 0.375, 0.875, 0.3122], ["Si", 0.625, 0.125, 0.3122], ["Si", 0.875, 0.375, 0.3122], ["Si", 0.625, 0.625, 0.3122], ["Si", 0.875, 0.875, 0.3122], ["Si", 0.0, 0.0, 0.2676], ["Si", 0.25, 0.25, 0.2676], ["Si", 0.0, 0.5, 0.2676], ["Si", 0.25, 0.75, 0.2676], ["Si", 0.5, 0.0, 0.2676], ["Si", 0.75, 0.25, 0.2676], ["Si", 0.5, 0.5, 0.2676], ["Si", 0.75, 0.75, 0.2676], ["Si", 0.125, 0.375, 0.223], ["Si", 0.375, 0.125, 0.223], ["Si", 0.125, 0.875, 0.223], ["Si", 0.375, 0.625, 0.223], ["Si", 0.625, 0.375, 0.223], ["Si", 0.875, 0.125, 0.223], ["Si", 0.625, 0.875, 0.223], ["Si", 0.875, 0.625, 0.223], ["Si", 0.0, 0.25, 0.1784], ["Si", 0.25, 0.0, 0.1784], ["Si", 0.0, 0.75, 0.1784], ["Si", 0.25, 0.5, 0.1784], ["Si", 0.5, 0.25, 0.1784], ["Si", 0.75, 0.0, 0.1784], ["Si", 0.5, 0.75, 0.1784], ["Si", 0.75, 0.5, 0.1784], ["Si", 0.125, 0.125, 0.1338], ["Si", 0.375, 0.375, 0.1338], ["Si", 0.125, 0.625, 0.1338], ["Si", 0.375, 0.875, 0.1338], ["Si", 0.625, 0.125, 0.1338], ["Si", 0.875, 0.375, 0.1338], ["Si", 0.625, 0.625, 0.1338], ["Si", 0.875, 0.875, 0.1338], ["Si", 0.9988, 0.001, 0.092], ["Si", 0.2518, 0.2466, 0.0886], ["Si", 0.9972, 0.5004, 0.0879], ["Si", 0.2506, 0.7494, 0.0895], ["Si", 0.4968, 0.9984, 0.0879], ["Si", 0.7483, 0.2533, 0.089], ["Si", 0.5041, 0.495, 0.09], ["Si", 0.7468, 0.7503, 0.0881], ["Si", 0.1256, 0.3742, 0.0452], ["Si", 0.3695, 0.1147, 0.0414], ["Si", 0.1193, 0.8743, 0.0483], ["Si", 0.3754, 0.6183, 0.0477], ["Si", 0.6258, 0.3734, 0.0419], ["Si", 0.8745, 0.1249, 0.0482], ["Si", 0.6177, 0.8736, 0.0423], ["Si", 0.8648, 0.6183, 0.0425], ["Si", 0.0211, 0.2242, 0.0049], ["Si", 0.2171, 0.0066, 0.9984], ["Si", 0.9689, 0.7747, 0.0062], ["Si", 0.2719, 0.4781, 0.0021], ["Si", 0.476, 0.2651, 0.001], ["Si", 0.7651, 0.9893, 0.0036], ["Si", 0.5178, 0.7138, 0.0024], ["Si", 0.724, 0.5174, 0.9937], ["O", 0.5447, 0.7323, 0.5679], ["N", 0.5265, 0.2191, 0.565], ["Ti", 0.873, 0.8519, 0.7615], ["Ti", 0.1166, 0.6367, 0.5257], ["O", 0.9882, 0.9535, 0.7831], ["O", 0.7137, 0.6798, 0.4983], ["O", 0.447, 0.4677, 0.5761], ["O", 0.8545, 0.2007, 0.6795], ["Ti", 0.1204, 0.4967, 0.6816], ["O", 0.9675, 0.0084, 0.9197], ["O", 0.4082, 0.3268, 0.719], ["Ti", 0.8072, 0.0382, 0.9016], ["O", 0.1842, 0.5881, 0.8543], ["O", 0.4498, 0.9345, 0.7168], ["O", 0.7915, 0.2158, 0.5897], ["N", 0.9443, 0.8216, 0.7063], ["O", 0.5178, 0.0962, 0.7928], ["N", 0.0091, 0.2762, 0.5537], ["O", 0.0476, 0.2404, 0.8329], ["O", 0.5271, 0.8828, 0.6392], ["Si", 0.6629, 0.8338, 0.8525], ["O", 0.8368, 0.333, 0.8003], ["Ti", 0.6231, 0.0931, 0.5367], ["O", 0.0098, 0.4745, 0.9108], ["Ti", 0.1544, 0.932, 0.7804], ["O", 0.7288, 0.8893, 0.8076], ["O", 0.4109, 0.5913, 0.805], ["O", 0.8703, 0.3763, 0.4688], ["O", 0.0507, 0.1156, 0.6512], ["O", 0.7973, 0.9926, 0.6464], ["O", 0.6734, 0.3261, 0.7344], ["O", 0.4811, 0.512, 0.8884], ["Ti", 0.7946, 0.818, 0.6716], ["Ti", 0.0463, 0.6887, 0.8272], ["O", 0.6573, 0.1221, 0.8768], ["O", 0.2316, 0.4642, 0.7365], ["O", 0.8577, 0.3018, 0.8857], ["O", 0.6058, 0.3743, 0.822], ["N", 0.1701, 0.7555, 0.7955], ["O", 0.4985, 0.986, 0.5659], ["O", 0.3904, 0.1286, 0.8711], ["O", 0.4281, 0.7459, 0.9578], ["N", 0.5809, 0.1199, 0.6839], ["N", 0.2948, 0.5125, 0.6553], ["Ti", 0.0976, 0.1365, 0.5329], ["Ti", 0.3748, 0.1324, 0.5874], ["N", 0.0042, 0.0406, 0.4944], ["O", 0.91, 0.7101, 0.7943], ["Si", 0.2692, 0.3158, 0.7406], ["O", 0.7572, 0.8838, 0.8909], ["O", 0.9045, 0.7751, 0.6268], ["Si", 0.0362, 0.4107, 0.5832], ["O", 0.5397, 0.5318, 0.7052], ["O", 0.8982, 0.4676, 0.5747], ["Ti", 0.2132, 0.2099, 0.8389], ["Ti", 0.4104, 0.0095, 0.8231], ["O", 0.3495, 0.7064, 0.7193], ["Si", 0.4374, 0.8065, 0.7424], ["O", 0.2941, 0.2762, 0.5962], ["O", 0.7401, 0.916, 0.7211], ["Ti", 0.9141, 0.93, 0.5326], ["O", 0.2235, 0.3236, 0.8877], ["Si", 0.5564, 0.3639, 0.5835], ["O", 0.3793, 0.8756, 0.4644], ["O", 0.385, 0.8472, 0.7917], ["O", 0.2329, 0.5284, 0.9539], ["N", 0.0715, 0.3818, 0.6371], ["Ti", 0.3704, 0.5413, 0.7069], ["Ti", 0.5326, 0.642, 0.9134], ["Ti", 0.3077, 0.7048, 0.8283], ["Ti", 0.7427, 0.0843, 0.7017], ["O", 0.3736, 0.3715, 0.9933], ["O", 0.2069, 0.2092, 0.4925], ["Si", 0.473, 0.8514, 0.5888], ["N", 0.1534, 0.509, 0.5655], ["O", 0.4722, 0.9626, 0.9367], ["Ti", 0.5592, 0.297, 0.6921], ["Si", 0.3637, 0.8631, 0.9299], ["N", 0.6227, 0.6872, 0.8627], ["Si", 0.6383, 0.6203, 0.7308], ["O", 0.3668, 0.3729, 0.4622], ["O", 0.7339, 0.0563, 0.9571], ["O", 0.1213, 0.1207, 0.9895], ["N", 0.3535, 0.0682, 0.6467], ["O", 0.0068, 0.4125, 0.7167], ["O", 0.2797, 0.2879, 0.7929], ["Ti", 0.2909, 0.4448, 0.5992], ["Ti", 0.1652, 0.899, 0.5832], ["O", 0.3504, 0.788, 0.8831], ["Ti", 0.0139, 0.2738, 0.6843], ["O", 0.5682, 0.7414, 0.7511], ["N", 0.1764, 0.2216, 0.7118], ["Ti", 0.5628, 0.5411, 0.8264], ["O", 0.7938, 0.4543, 0.9515], ["N", 0.8767, 0.8548, 0.4718], ["N", 0.0084, 0.013, 0.5777], ["O", 0.7315, 0.673, 0.6942], ["O", 0.5174, 0.2184, 0.9529], ["O", 0.5062, 0.551, 0.4913], ["Ti", 0.5168, 0.1065, 0.9089], ["Si", 0.7066, 0.3894, 0.7817], ["Ti", 0.6035, 0.6013, 0.5342], ["O", 0.7338, 0.2236, 0.503], ["O", 0.5452, 0.9299, 0.8531], ["O", 0.1286, 0.8764, 0.6419], ["O", 0.7634, 0.9911, 0.5481], ["N", 0.231, 0.9242, 0.9491], ["O", 0.067, 0.7921, 0.5494], ["Si", 0.8999, 0.2471, 0.8376], ["O", 0.6662, 0.4402, 0.5561], ["Si", 0.48, 0.0013, 0.6703], ["O", 0.2392, 0.0479, 0.5601], ["Ti", 0.0688, 0.8784, 0.9213], ["O", 0.0159, 0.5606, 0.4878], ["Si", 0.904, 0.3807, 0.9271], ["Ti", 0.1961, 0.0731, 0.6793], ["Ti", 0.1755, 0.4739, 0.9008], ["O", 0.1953, 0.964, 0.7246], ["O", 0.8627, 0.8772, 0.9964], ["O", 0.579, 0.3561, 0.6367], ["N", 0.6146, 0.6167, 0.9733], ["Ti", 0.8355, 0.3243, 0.5482], ["O", 0.8485, 0.1055, 0.8415], ["N", 0.6853, 0.5451, 0.7771], ["O", 0.959, 0.2824, 0.9615], ["Ti", 0.6801, 0.0623, 0.8115], ["O", 0.7508, 0.1123, 0.7635], ["O", 0.0796, 0.6488, 0.6682], ["O", 0.3246, 0.8294, 0.587], ["Si", 0.0227, 0.7821, 0.6601], ["O", 0.0466, 0.8026, 0.8704], ["O", 0.5545, 0.0498, 0.4844], ["N", 0.2319, 0.0412, 0.8193], ["O", 0.0273, 0.7523, 0.9577], ["Ti", 0.8984, 0.0979, 0.6169], ["O", 0.2408, 0.6928, 0.492]]}, "structure_after_r2scan": {"lattice_angstrom": [[10.88, 0.0, 0.0], [0.0, 10.88, 0.0], [0.0, 0.0, 30.494]], "sites_fractional": [["Si", 0.973, 0.9734, 0.4443], ["Si", 0.2727, 0.2706, 0.4456], ["Si", 0.9757, 0.484, 0.444], ["Si", 0.2878, 0.7748, 0.4447], ["Si", 0.4873, 0.9827, 0.4419], ["Si", 0.776, 0.2717, 0.4503], ["Si", 0.4718, 0.4825, 0.4439], ["Si", 0.7766, 0.7586, 0.4522], ["Si", 0.1242, 0.3744, 0.4031], ["Si", 0.3754, 0.126, 0.4007], ["Si", 0.1288, 0.8746, 0.4039], ["Si", 0.3766, 0.6268, 0.3986], ["Si", 0.6266, 0.374, 0.4055], ["Si", 0.8711, 0.124, 0.4026], ["Si", 0.6319, 0.8659, 0.4043], ["Si", 0.8698, 0.624, 0.4009], ["Si", 0.9998, 0.2483, 0.3577], ["Si", 0.2484, 0.0007, 0.357], ["Si", 0.0025, 0.7491, 0.3579], ["Si", 0.246, 0.5004, 0.3567], ["Si", 0.5035, 0.2504, 0.3575], ["Si", 0.7467, 0.9988, 0.3576], ["Si", 0.5056, 0.7503, 0.3563], ["Si", 0.7459, 0.4984, 0.3571], ["Si", 0.125, 0.125, 0.3122], ["Si", 0.375, 0.375, 0.3122], ["Si", 0.125, 0.625, 0.3122], ["Si", 0.375, 0.875, 0.3122], ["Si", 0.625, 0.125, 0.3122], ["Si", 0.875, 0.375, 0.3122], ["Si", 0.625, 0.625, 0.3122], ["Si", 0.875, 0.875, 0.3122], ["Si", 0.0, 0.0, 0.2676], ["Si", 0.25, 0.25, 0.2676], ["Si", 0.0, 0.5, 0.2676], ["Si", 0.25, 0.75, 0.2676], ["Si", 0.5, 0.0, 0.2676], ["Si", 0.75, 0.25, 0.2676], ["Si", 0.5, 0.5, 0.2676], ["Si", 0.75, 0.75, 0.2676], ["Si", 0.125, 0.375, 0.223], ["Si", 0.375, 0.125, 0.223], ["Si", 0.125, 0.875, 0.223], ["Si", 0.375, 0.625, 0.223], ["Si", 0.625, 0.375, 0.223], ["Si", 0.875, 0.125, 0.223], ["Si", 0.625, 0.875, 0.223], ["Si", 0.875, 0.625, 0.223], ["Si", 0.0, 0.25, 0.1784], ["Si", 0.25, 0.0, 0.1784], ["Si", 0.0, 0.75, 0.1784], ["Si", 0.25, 0.5, 0.1784], ["Si", 0.5, 0.25, 0.1784], ["Si", 0.75, 0.0, 0.1784], ["Si", 0.5, 0.75, 0.1784], ["Si", 0.75, 0.5, 0.1784], ["Si", 0.125, 0.125, 0.1338], ["Si", 0.375, 0.375, 0.1338], ["Si", 0.125, 0.625, 0.1338], ["Si", 0.375, 0.875, 0.1338], ["Si", 0.625, 0.125, 0.1338], ["Si", 0.875, 0.375, 0.1338], ["Si", 0.625, 0.625, 0.1338], ["Si", 0.875, 0.875, 0.1338], ["Si", 0.9994, 0.0016, 0.0914], ["Si", 0.2527, 0.2471, 0.0885], ["Si", 0.9986, 0.5008, 0.0879], ["Si", 0.2506, 0.7506, 0.0888], ["Si", 0.4979, 0.9992, 0.0877], ["Si", 0.7492, 0.2535, 0.0885], ["Si", 0.5032, 0.4982, 0.089], ["Si", 0.748, 0.7505, 0.0876], ["Si", 0.1293, 0.3777, 0.0449], ["Si", 0.3743, 0.1192, 0.0408], ["Si", 0.1219, 0.878, 0.0468], ["Si", 0.3778, 0.6246, 0.045], ["Si", 0.629, 0.378, 0.0414], ["Si", 0.8795, 0.1294, 0.0469], ["Si", 0.6215, 0.8779, 0.0414], ["Si", 0.8711, 0.622, 0.0417], ["Si", 0.028, 0.229, 0.0035], ["Si", 0.2222, 0.0123, 0.998], ["Si", 0.9724, 0.7794, 0.0041], ["Si", 0.2748, 0.4817, 0.0009], ["Si", 0.4788, 0.2729, 0.0006], ["Si", 0.771, 0.9927, 0.0029], ["Si", 0.5239, 0.7205, 0.0001], ["Si", 0.7321, 0.52, 0.9936], ["O", 0.5554, 0.7409, 0.5645], ["N", 0.5391, 0.2257, 0.5626], ["Ti", 0.8927, 0.8626, 0.7604], ["Ti", 0.1253, 0.6464, 0.5224], ["O", 0.004, 0.9714, 0.7794], ["O", 0.7232, 0.6833, 0.4961], ["O", 0.465, 0.4769, 0.5722], ["O", 0.8742, 0.2055, 0.6789], ["Ti", 0.139, 0.5069, 0.6767], ["O", 0.9759, 0.0206, 0.9195], ["O", 0.425, 0.3335, 0.7151], ["Ti", 0.8153, 0.049, 0.9022], ["O", 0.1983, 0.6061, 0.8533], ["O", 0.4675, 0.9442, 0.7125], ["O", 0.8112, 0.2242, 0.5878], ["N", 0.9658, 0.8321, 0.7046], ["O", 0.5303, 0.106, 0.7906], ["N", 0.0242, 0.2888, 0.5487], ["O", 0.0597, 0.2461, 0.8308], ["O", 0.5393, 0.895, 0.6344], ["Si", 0.6808, 0.8417, 0.8505], ["O", 0.8507, 0.3402, 0.7984], ["Ti", 0.6317, 0.0968, 0.5322], ["O", 0.0155, 0.4838, 0.907], ["Ti", 0.1695, 0.9455, 0.776], ["O", 0.749, 0.8972, 0.8059], ["O", 0.4279, 0.606, 0.8037], ["O", 0.8777, 0.3813, 0.4664], ["O", 0.0707, 0.1308, 0.6461], ["O", 0.8123, 0.9994, 0.6448], ["O", 0.6893, 0.3348, 0.732], ["O", 0.5028, 0.5192, 0.8864], ["Ti", 0.816, 0.827, 0.6701], ["Ti", 0.0621, 0.7063, 0.8268], ["O", 0.6645, 0.1296, 0.8758], ["O", 0.2516, 0.4765, 0.7318], ["O", 0.8678, 0.3093, 0.8842], ["O", 0.62, 0.3846, 0.8195], ["N", 0.1836, 0.7704, 0.7934], ["O", 0.5045, 0.9936, 0.5604], ["O", 0.3995, 0.1434, 0.8674], ["O", 0.4459, 0.755, 0.9517], ["N", 0.6007, 0.129, 0.6801], ["N", 0.3136, 0.5197, 0.6506], ["Ti", 0.107, 0.1435, 0.53], ["Ti", 0.3874, 0.143, 0.5835], ["N", 0.0104, 0.0486, 0.492], ["O", 0.9271, 0.7215, 0.7926], ["Si", 0.2861, 0.3279, 0.737], ["O", 0.7692, 0.8938, 0.8899], ["O", 0.9259, 0.7838, 0.6256], ["Si", 0.0518, 0.4213, 0.5792], ["O", 0.5577, 0.5427, 0.7019], ["O", 0.9136, 0.4765, 0.5705], ["Ti", 0.2278, 0.2215, 0.8358], ["Ti", 0.4242, 0.0191, 0.8209], ["O", 0.3659, 0.7175, 0.7145], ["Si", 0.4527, 0.8173, 0.7387], ["O", 0.3055, 0.2867, 0.5909], ["O", 0.7608, 0.9231, 0.7197], ["Ti", 0.9225, 0.9372, 0.5303], ["O", 0.2356, 0.341, 0.8835], ["Si", 0.5727, 0.3709, 0.5807], ["O", 0.3857, 0.8817, 0.4608], ["O", 0.3969, 0.859, 0.787], ["O", 0.2344, 0.5355, 0.9529], ["N", 0.0853, 0.3932, 0.6332], ["Ti", 0.3893, 0.5534, 0.7022], ["Ti", 0.5577, 0.6453, 0.9129], ["Ti", 0.3223, 0.7202, 0.8263], ["Ti", 0.7603, 0.0905, 0.7006], ["O", 0.3745, 0.3754, 0.9895], ["O", 0.2168, 0.2111, 0.4895], ["Si", 0.4835, 0.8601, 0.5849], ["N", 0.1687, 0.5198, 0.5619], ["O", 0.4801, 0.9775, 0.9321], ["Ti", 0.5763, 0.3048, 0.6893], ["Si", 0.3738, 0.8752, 0.9271], ["N", 0.6414, 0.6946, 0.8609], ["Si", 0.6552, 0.6309, 0.7285], ["O", 0.3728, 0.3777, 0.4595], ["O", 0.7401, 0.064, 0.9567], ["O", 0.128, 0.1267, 0.9865], ["N", 0.3711, 0.0826, 0.6431], ["O", 0.0257, 0.4243, 0.713], ["O", 0.2912, 0.3011, 0.7893], ["Ti", 0.3081, 0.4546, 0.5942], ["Ti", 0.1778, 0.9078, 0.58], ["O", 0.3543, 0.8141, 0.8782], ["Ti", 0.03, 0.2853, 0.6817], ["O", 0.5833, 0.7519, 0.7479], ["N", 0.1931, 0.2356, 0.7072], ["Ti", 0.5781, 0.5519, 0.8243], ["O", 0.7998, 0.4609, 0.9497], ["N", 0.8844, 0.8613, 0.4693], ["N", 0.0153, 0.0223, 0.575], ["O", 0.7507, 0.6822, 0.6923], ["O", 0.5274, 0.2324, 0.9523], ["O", 0.5143, 0.5572, 0.4881], ["Ti", 0.5226, 0.1253, 0.9075], ["Si", 0.7215, 0.3985, 0.7796], ["Ti", 0.6119, 0.6066, 0.5315], ["O", 0.7435, 0.2279, 0.501], ["O", 0.5618, 0.9346, 0.8474], ["O", 0.1455, 0.8919, 0.6393], ["O", 0.7691, 0.9978, 0.5441], ["N", 0.241, 0.9301, 0.9486], ["O", 0.0781, 0.8025, 0.5459], ["Si", 0.912, 0.2545, 0.8365], ["O", 0.6813, 0.446, 0.5526], ["Si", 0.4969, 0.0123, 0.6664], ["O", 0.2484, 0.0558, 0.5572], ["Ti", 0.0766, 0.889, 0.9214], ["O", 0.0245, 0.5678, 0.485], ["Si", 0.9125, 0.3895, 0.9258], ["Ti", 0.2135, 0.0864, 0.6752], ["Ti", 0.1819, 0.4866, 0.8986], ["O", 0.2127, 0.977, 0.7201], ["O", 0.8651, 0.8798, 0.9924], ["O", 0.5948, 0.3655, 0.6338], ["N", 0.6254, 0.6228, 0.9731], ["Ti", 0.8512, 0.3317, 0.545], ["O", 0.857, 0.1145, 0.8403], ["N", 0.7003, 0.5539, 0.7743], ["O", 0.9704, 0.2928, 0.96], ["Ti", 0.6928, 0.0682, 0.8107], ["O", 0.7614, 0.1187, 0.7621], ["O", 0.1062, 0.6618, 0.664], ["O", 0.335, 0.8362, 0.5833], ["Si", 0.0444, 0.7939, 0.6586], ["O", 0.0599, 0.8246, 0.8684], ["O", 0.5633, 0.0579, 0.4795], ["N", 0.2474, 0.0545, 0.8143], ["O", 0.0314, 0.7579, 0.9552], ["Ti", 0.9133, 0.1074, 0.6155], ["O", 0.2508, 0.6981, 0.4892]]}, "definitions": "The barrier for holes is the channel's valence edge less the insulator's, and that for electrons is the insulator's conduction edge less the channel's. By our own rule, the glass's valence edge passes over one filled level for every 20 anions, which in oxides usually puts it 0.2 to 0.7 eV under the highest, and with nitrogen can put it further. Its conduction edge passes over up to as many empty levels that are spread over fewer than ten atoms.", "notes_on_the_results": {"why_null": "Most of this design's stacks have no gap, so charge can cross their interfaces and pin the line-up. The mean barriers are left null, as are those of each stack with no gap."}, "run_times": ["r²SCAN and HSE06 on the channel's crystal in our DFT code (8 atoms): 26 s on 16 vCPUs (Intel Xeon).", "melt, quench and vibrations of the glass with PET-MAD, 6 runs (113 atoms): 839 to 3,298 s each on 4 vCPUs (AMD EPYC, Intel Xeon).", "r²SCAN relaxation of the glass in our DFT code, 6 runs (113 atoms): 209 to 573 s each on 16 vCPUs (AMD EPYC).", "levels of the glass in our DFT code, once with HSE06 and twice with dielectric-dependent PBE0, 6 runs (113 atoms): 339 to 534 s each on 16 vCPUs (AMD EPYC, Intel Xeon).", "melt and quench of the insulator on the channel with PET-MAD, 10 runs (224 atoms): 439 to 985 s each on 16 vCPUs (AMD EPYC, Intel Xeon).", "r²SCAN relaxation of the stack in our DFT code, 10 runs (224 atoms): 109 to 257 s each on 16 vCPUs (AMD EPYC, Intel Xeon)."]}